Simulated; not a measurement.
{"material": "amorphous SiO₂/largely crystalline HfO₂ with an oxide layer of 50% Eu and 50% Rb", "family": "dipole layers between amorphous silica and largely crystalline hafnia", "design": {"dopant": "Eu", "codopant": "Rb", "share": 50}, "added_cations_1e14_per_cm2": {"Eu": 3.63, "Rb": 3.63}, "method": "Learned potentials made this structure. NEP89 quenched the two films, and PET-MAD relaxed them, and then, with every mass set to 25 u, melted the middle of the stack at 5000 K, held it at 3200 K for 4.5 ps, cooled it to 1400 K in 9 ps and then to 100 K, and relaxed it. r²SCAN in VASP at 420 eV (PAW, Γ point, dipole correction) then relaxed it for up to 12 steps, towards 0.12 eV/Å. Atoms tagged 0 stayed where the potentials put them, and those tagged 2 moved as one body. A threshold shift is the vacuum step of a blank, which is the same stack with a layer of HfO₂, less this stack's. The learned potential is poor for open 4f shells, so it melted Y in place of Eu, and only the DFT relaxation tells the two apart. There Eu is trivalent, with its 4f electrons held in the core, so their levels are left out of the gap. Our DFT code has no PAW file of Eu, Gd or Yb with 4f in the core, so VASP calculated these cells. The undoped ones are our DFT code's.", "check_against_measurements": "This method missed its check: for six elements, differences between mean shifts were 0.32 V off, where 0.25 was allowed and predicting no change gives 0.44. That supports a large change's direction, and not its size. The other quantities are unchecked. No measured shift was compared for Eu. No measured shift was compared for Rb.", "limits": "There is no silicon channel, gate metal or fixed charge, and the layer was put at the interface by hand. The potentials have no explicit long-range electrostatics. PET-MAD's energies favour large dipoles more than r²SCAN's do, so it probably exaggerates differences between layers. The slab's free faces can set its gap. The melt's height is fixed by an assumed volume for each oxide, which the added thickness mostly repeats.", "note": "This is one small glass. Its step scatters from glass to glass by 0.6 to 1.2 V, depending on the layer, so only the mean of many is a prediction. A state's shares are of its weight inside VASP's PAW spheres, and another division would give other shares.", "zero_of_the_shifts": "The blank only adds HfO₂ to HfO₂, which should shift nothing, yet its vacuum step lies 0.26 ± 0.05 V from that of the stack with no layer, for an unknown cause. So the zero of these shifts is unsure by about that much, and those from the blank were mostly more negative than the measured ones.", "threshold_shift_of_all_cells_V": {"mean": -1.35, "standard_error": 0.097, "cells": 124, "mean_from_the_stack_with_no_layer": -1.085}, "r2SCAN": {"vacuum_step_hafnia_less_silica_eV": 0.693, "slab_gap_eV": 3.489, "highest_filled_state_shares": {"O": 0.95, "Si": 0.0, "Hf": 0.05, "Eu": 0.0, "Rb": 0.0}, "lowest_empty_state_shares": {"O": 0.48, "Si": 0.23, "Hf": 0.02, "Eu": 0.23, "Rb": 0.04}, "threshold_shift_V": -2.522, "largest_force_left_eV_per_angstrom": 0.61, "dopants": {"Eu": {"effective_coordination_number": 4.65, "oxygen_bond_angstrom": 2.278, "share_of_its_oxygens_on_Si": 0.62, "share_of_its_oxygens_on_Hf": 0.44}, "Rb": {"effective_coordination_number": 6.25, "oxygen_bond_angstrom": 2.978, "share_of_its_oxygens_on_Si": 0.71, "share_of_its_oxygens_on_Hf": 0.38}}, "Si_O_Si_bridges": 43, "oxygens_on_one_Si": 10, "O_O_bonds": 0}, "structure_from_the_learned_potentials": {"cell_angstrom": [10.5, 10.5, 29.0], "elements": "O O Si O O Si O O O O Si Si O Si O O Si Si Si O Si O O O Si Si O O O O Si Si O O O O Si O O O O O Si O Si Si O Si O O O O Si O O O O O O O O Si O Si Si Si O O Si O O O O O Hf O O O O O O Hf Hf Hf Hf O Hf Hf O O O O O O O Hf O Hf O O O O O O Hf O Hf Hf O O Hf O Hf O O O O O Hf Hf Hf O O Hf O O O Hf O O O Hf Hf O O Hf O O O O Hf Hf O O O Eu Eu Rb O Eu O Rb Rb O Rb O Eu O O O", "tags": "1001110011011110011100101001010001101000000101000011000101100111111101012112212121111221111122222121122112221122212211111111222211122122121122221111111111111111", "positions_angstrom": [[7.309, 5.51, 11.044], [4.109, 6.675, 7.251], [1.584, 4.051, 7.774], [8.294, 9.74, 12.299], [7.894, 5.321, 13.718], [1.95, 2.961, 10.384], [2.352, 7.379, 5.497], [8.678, 5.124, 7.391], [2.201, 1.593, 9.539], [8.878, 3.366, 9.488], [1.629, 8.667, 6.218], [8.436, 5.113, 12.219], [10.386, 9.63, 16.463], [1.562, 8.685, 9.462], [4.604, 1.011, 10.212], [1.655, 8.47, 7.844], [7.398, 9.168, 8.307], [0.88, 0.015, 15.526], [8.028, 0.136, 11.019], [1.335, 1.469, 16.102], [3.836, 0.393, 6.076], [2.869, 3.189, 7.306], [2.157, 5.74, 12.255], [0.127, 3.354, 7.61], [3.774, 5.92, 12.579], [7.943, 5.652, 6.027], [7.91, 9.407, 5.207], [9.355, 1.097, 10.867], [6.96, 10.434, 7.387], [1.444, 7.236, 10.273], [5.672, 6.67, 7.67], [6.789, 10.482, 5.766], [5.194, 10.15, 5.526], [0.453, 9.607, 10.103], [3.03, 2.252, 14.096], [5.534, 3.272, 6.432], [0.874, 6.662, 11.736], [0.074, 8.82, 5.73], [6.182, 8.06, 8.366], [6.534, 6.389, 6.339], [7.602, 4.289, 5.154], [2.514, 9.981, 5.824], [3.943, 3.288, 6.076], [3.022, 9.533, 9.675], [9.007, 8.393, 5.933], [3.804, 3.006, 12.976], [3.984, 0.674, 7.681], [2.973, 6.073, 6.245], [8.116, 2.613, 7.057], [3.692, 1.853, 5.322], [0.538, 2.89, 11.162], [1.855, 4.218, 9.378], [9.042, 3.619, 7.905], [3.614, 4.779, 5.422], [7.008, 1.477, 5.122], [4.696, 5.86, 11.154], [8.846, 6.849, 5.38], [3.057, 3.15, 11.529], [8.698, 3.473, 12.058], [8.65, 8.45, 7.531], [5.913, 5.393, 8.638], [3.415, 0.557, 9.206], [6.918, 1.263, 11.075], [9.46, 2.727, 10.85], [5.547, 2.051, 11.01], [5.907, 5.1, 10.295], [9.936, 5.772, 11.786], [5.686, 3.493, 10.32], [7.038, 2.917, 5.891], [7.709, 9.644, 9.785], [1.665, 5.462, 6.996], [4.242, 4.545, 13.424], [0.52, 6.028, 23.872], [6.773, 5.994, 19.844], [2.65, 7.743, 19.714], [8.16, 7.769, 21.863], [5.44, 0.774, 22.058], [4.074, 6.103, 20.138], [8.204, 2.518, 23.818], [1.531, 5.995, 20.086], [0.514, 2.528, 23.877], [5.3, 9.554, 18.408], [0.051, 9.423, 18.514], [0.078, 5.966, 18.687], [5.269, 6.073, 18.38], [0.513, 9.531, 23.878], [6.912, 4.269, 23.445], [7.844, 7.793, 19.704], [9.281, 9.516, 20.143], [1.535, 2.549, 20.047], [3.844, 0.938, 18.134], [4.048, 4.299, 18.281], [8.16, 4.267, 21.86], [8.204, 9.514, 23.824], [5.439, 4.274, 22.055], [1.662, 7.779, 23.449], [0.19, 0.776, 22.061], [2.628, 0.755, 19.784], [2.91, 7.785, 21.862], [4.074, 2.507, 20.176], [6.784, 2.636, 19.818], [8.16, 0.766, 21.865], [5.439, 7.777, 22.057], [9.324, 2.568, 20.213], [5.291, 2.594, 18.381], [0.187, 7.779, 22.062], [4.324, 2.525, 22.344], [6.91, 7.77, 23.448], [0.12, 0.283, 14.111], [4.068, 9.547, 20.102], [1.66, 0.779, 23.452], [8.209, 6.013, 23.818], [9.575, 2.523, 22.347], [5.233, 2.598, 16.222], [5.763, 2.522, 23.872], [2.956, 9.53, 23.823], [4.977, 9.679, 16.272], [1.24, 4.27, 18.199], [7.913, 4.312, 19.659], [0.078, 2.494, 18.61], [2.678, 4.252, 19.743], [6.78, 9.546, 19.925], [9.212, 7.627, 18.229], [7.854, 0.808, 19.707], [2.911, 4.277, 21.859], [2.961, 6.029, 23.813], [2.958, 2.532, 23.821], [9.577, 6.023, 22.346], [6.403, 0.788, 18.182], [5.044, 6.135, 16.249], [6.427, 7.837, 18.152], [9.573, 9.526, 22.35], [6.909, 0.769, 23.45], [1.546, 9.413, 20.002], [5.767, 6.023, 23.869], [4.328, 6.026, 22.341], [9.3, 5.979, 20.243], [0.189, 4.274, 22.061], [1.092, 0.712, 18.48], [9.142, 0.937, 18.204], [1.665, 4.276, 23.447], [4.323, 9.526, 22.348], [5.762, 9.522, 23.876], [2.91, 0.783, 21.866], [0.594, 7.864, 12.758], [6.043, 4.474, 15.542], [0.007, 9.832, 12.221], [5.273, 8.748, 11.424], [1.205, 7.646, 18.17], [3.823, 7.995, 15.714], [2.312, 9.67, 15.355], [9.263, 7.463, 15.143], [7.769, 0.404, 15.792], [9.283, 4.294, 18.183], [0.462, 3.243, 14.228], [3.879, 7.8, 18.054], [3.555, 1.058, 15.913], [5.174, 2.212, 12.581], [4.061, 7.197, 13.49], [6.552, 4.383, 17.804]]}, "structure_after_r2SCAN": {"cell_angstrom": [10.5, 10.5, 29.0], "elements": "O O Si O O Si O O O O Si Si O Si O O Si Si Si O Si O O O Si Si O O O O Si Si O O O O Si O O O O O Si O Si Si O Si O O O O Si O O O O O O O O Si O Si Si Si O O Si O O O O O Hf O O O O O O Hf Hf Hf Hf O Hf Hf O O O O O O O Hf O Hf O O O O O O Hf O Hf Hf O O Hf O Hf O O O O O Hf Hf Hf O O Hf O O O Hf O O O Hf Hf O O Hf O O O O Hf Hf O O O Eu Eu Rb O Eu O Rb Rb O Rb O Eu O O O", "tags": "1001110011011110011100101001010001101000000101000011000101100111111101012112212121111221111122222121122112221122212211111111222211122122121122221111111111111111", "positions_angstrom": [[7.359, 5.583, 10.918], [4.109, 6.675, 7.251], [1.584, 4.051, 7.774], [8.599, 9.596, 12.24], [7.876, 5.459, 13.538], [1.969, 2.996, 10.322], [2.352, 7.379, 5.497], [8.678, 5.124, 7.391], [2.247, 1.61, 9.518], [8.911, 3.417, 9.488], [1.629, 8.667, 6.218], [8.482, 5.203, 12.08], [10.242, 9.979, 15.901], [1.588, 8.736, 9.455], [4.725, 1.026, 10.144], [1.655, 8.47, 7.844], [7.398, 9.168, 8.307], [0.565, 0.606, 15.061], [8.148, 0.068, 11.074], [1.042, 1.977, 15.811], [3.836, 0.393, 6.076], [2.869, 3.189, 7.306], [2.149, 5.683, 12.101], [0.127, 3.354, 7.61], [3.755, 5.975, 12.332], [7.943, 5.652, 6.027], [7.91, 9.407, 5.207], [9.317, 1.155, 10.778], [6.96, 10.434, 7.387], [1.469, 7.284, 10.228], [5.672, 6.67, 7.67], [6.789, 10.482, 5.766], [5.194, 10.15, 5.526], [0.486, 9.669, 10.1], [2.658, 2.617, 13.768], [5.534, 3.272, 6.432], [0.902, 6.7, 11.675], [0.074, 8.82, 5.73], [6.182, 8.06, 8.366], [6.534, 6.389, 6.339], [7.602, 4.289, 5.154], [2.514, 9.981, 5.824], [3.943, 3.288, 6.076], [3.052, 9.567, 9.675], [9.007, 8.393, 5.933], [3.74, 3.157, 12.79], [3.984, 0.674, 7.681], [2.973, 6.073, 6.245], [8.116, 2.613, 7.057], [3.692, 1.853, 5.322], [0.592, 2.888, 11.142], [1.814, 4.269, 9.351], [9.042, 3.619, 7.905], [3.614, 4.779, 5.422], [7.008, 1.477, 5.122], [4.709, 5.859, 10.96], [8.846, 6.849, 5.38], [3.234, 3.288, 11.249], [8.738, 3.558, 12.019], [8.65, 8.45, 7.531], [5.913, 5.393, 8.638], [3.468, 0.582, 9.217], [6.897, 1.037, 11.43], [9.506, 2.757, 10.848], [5.638, 1.972, 11.091], [5.968, 5.057, 10.252], [9.966, 5.844, 11.663], [5.915, 3.43, 10.433], [7.038, 2.917, 5.891], [7.705, 9.688, 9.773], [1.665, 5.462, 6.996], [4.324, 4.654, 13.188], [0.601, 6.254, 23.161], [6.888, 6.232, 19.172], [2.743, 7.898, 19.083], [8.241, 7.995, 21.153], [5.521, 1.0, 21.348], [4.16, 6.296, 19.488], [8.286, 2.743, 23.107], [1.6, 6.21, 19.36], [0.596, 2.754, 23.166], [5.358, 9.756, 17.795], [0.167, 9.482, 17.832], [0.164, 6.148, 17.96], [5.361, 6.291, 17.777], [0.594, 9.756, 23.168], [6.993, 4.494, 22.734], [7.926, 8.032, 19.033], [9.356, 9.762, 19.377], [1.617, 2.755, 19.256], [3.816, 1.157, 17.545], [4.122, 4.537, 17.614], [8.241, 4.492, 21.149], [8.286, 9.74, 23.113], [5.52, 4.499, 21.344], [1.743, 8.005, 22.739], [0.271, 1.002, 21.35], [2.603, 0.929, 19.14], [2.991, 8.011, 21.152], [4.138, 2.759, 19.501], [6.846, 2.863, 19.151], [8.241, 0.991, 21.154], [5.52, 8.003, 21.346], [9.396, 2.805, 19.517], [5.332, 2.811, 17.77], [0.269, 8.004, 21.352], [4.405, 2.75, 21.634], [6.992, 7.995, 22.737], [-0.314, 1.057, 13.762], [4.136, 9.779, 19.45], [1.741, 1.004, 22.742], [8.29, 6.239, 23.108], [9.656, 2.749, 21.636], [5.205, 2.782, 15.625], [5.844, 2.748, 23.161], [3.037, 9.756, 23.112], [4.729, 9.816, 15.667], [1.337, 4.517, 17.454], [8.026, 4.515, 18.98], [0.151, 2.699, 17.805], [2.736, 4.446, 19.047], [6.865, 9.773, 19.235], [9.335, 7.806, 17.568], [7.937, 1.092, 18.977], [2.992, 4.502, 21.148], [3.042, 6.254, 23.103], [3.039, 2.758, 23.11], [9.658, 6.248, 21.635], [6.384, 0.998, 17.521], [5.019, 6.425, 15.69], [6.542, 8.072, 17.46], [9.654, 9.751, 21.639], [6.99, 0.994, 22.739], [1.621, 9.513, 19.318], [5.848, 6.248, 23.158], [4.409, 6.251, 21.63], [9.408, 6.172, 19.534], [0.27, 4.499, 21.35], [0.994, 0.821, 17.939], [9.024, 1.487, 17.389], [1.746, 4.502, 22.737], [4.404, 9.752, 21.637], [5.843, 9.748, 23.165], [2.992, 1.008, 21.155], [0.731, 7.846, 12.774], [6.085, 4.725, 14.998], [0.368, 9.954, 12.327], [5.364, 8.764, 11.333], [1.393, 7.813, 17.311], [3.46, 8.104, 15.321], [1.919, 10.258, 14.502], [8.207, 8.066, 14.884], [7.599, 1.102, 15.007], [9.365, 4.558, 17.457], [0.39, 4.015, 14.157], [4.023, 8.004, 17.527], [3.509, 1.27, 15.371], [5.032, 2.156, 12.601], [3.971, 7.32, 13.134], [6.613, 4.596, 17.202]]}, "run_times": ["melt and quench of 2 cells with the learned potential PET-MAD, 64 runs (160 atoms): 1,997 to 6,272 s each on 4 vCPUs (AMD EPYC, Intel Xeon).", "r²SCAN relaxation in VASP, 124 runs (160 atoms): 859 to 5,820 s each on 16 vCPUs (AMD EPYC, Intel Xeon).", "HSE06 single point in VASP, 4 runs (160 atoms): 1,174 to 1,704 s each on 16 vCPUs (AMD EPYC).", "r²SCAN relaxation in VASP, with no result as it passed its time limit: 24,004 s on 16 vCPUs (AMD EPYC)."]}